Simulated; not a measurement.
{"formula": "Tl2U2ZrSe6", "space_group": "C2/m", "property": "orbital make-up of the electronic states", "method": {"name": "r²SCAN+rVV10, with Löwdin's projections of the states", "program": "our DFT code", "known_error": "In our tests on 61 crystals, our DFT code and VASP agreed within 0.05 eV on a centre and 1 point on a share nine times in ten, but another choice of orbitals often changes a share by 10 to 60% of itself, and typically moves a centre by 0.1 eV, or by 0.3 for an early metal's d and 0.7 for a metal's p."}, "notes": ["Our DFT code projects the states on free atoms' orbitals, made orthogonal by Löwdin's method, and our own script averages over energy, so counts and shares are approximate.", "A shell's centre is the mean energy of the middle 80% of its filled states, over all its element's atoms, and its marks are the means around their 10% and 90% points. Its count includes its share of the bonds, so a formally empty shell has one too.", "In reality the 5f states of U are much changed by spin–orbit coupling and by correlation, which are left out, so their figures are only a rough guide.", "Densities of states are of both spins, and are converged to about 5%, except beside narrow peaks and in dips. Those at the Fermi level are averaged over about 0.1 eV, so beside a steep edge they take in its tail.", "The rest of the states lies in shells that aren't named, such as most elements' outer s, or in no orbital, as between the atoms. Most metals' empty p shells aren't projected on, so their neighbours' counts and shares take in part of that weight.", "The d shell of U is wide enough to take in part of the neighbours' states, so its weight in the filled states and at the Fermi level can be too high.", "These states are calculated without spin–orbit coupling, which would split Se 4p and Tl 6p.", "The remaining notes are on the crystal's structure and ground state.", "A partly filled 5f shell has several states in r²SCAN, and a calculation can end in one that is up to 0.1 eV per atom above the lowest, with another gap and another ranking of the magnetic orders.", "The ground state's moments on uranium are the spins alone, without the orbital moments that spin–orbit coupling brings. The real moments on uranium, and their order, may be quite different, or they may vanish.", "r²SCAN puts the filled 5f levels of uranium too high and the empty ones too low, which can close a gap, and then makes its magnetic order unreliable.", "r²SCAN+rVV10 can give a metal moments that are too large, or that the real one lacks, and can choose the wrong order."], "caution": "The crystal's structure or ground state is in some doubt; see the notes after the results.", "values": {"filled_shells": {"Tl 6s": {"electrons_per_atom": 1.9, "centre_eV": -5.69, "lower_mark_eV": -7.0, "upper_mark_eV": -2.4}, "Tl 6p": {"electrons_per_atom": 0.9, "centre_eV": null, "lower_mark_eV": null, "upper_mark_eV": -2.6}, "U 6d": {"electrons_per_atom": 2.1, "centre_eV": null, "lower_mark_eV": null, "upper_mark_eV": -2.2}, "U 5f": {"electrons_per_atom": 3.1, "centre_eV": -0.69, "lower_mark_eV": -2.7, "upper_mark_eV": -0.2}, "Zr 4d": {"electrons_per_atom": 2.7, "centre_eV": null, "lower_mark_eV": null, "upper_mark_eV": -1.0}, "Se 4p": {"electrons_per_atom": 4.5, "centre_eV": -3.51, "lower_mark_eV": -5.1, "upper_mark_eV": -2.3}}, "states_at_the_fermi_level_per_eV_per_atom": 0.066, "mean_states_per_eV_per_atom_in_ranges_from_the_fermi_level": {"−1.5 to 0 eV": 0.36, "−0.3 to 0 eV": 0.42, "0 to 0.3 eV": 0.13, "0 to 1.5 eV": 0.89}, "shares_at_the_fermi_level_percent": {"U 5f": 69, "Se 4p": 13, "U 6d": 8, "Zr 4d": 7, "Tl 6p": 1, "the rest": 2}, "states_at_the_fermi_level_per_eV_per_atom_of_its_element": {"Tl 6s": 0.0, "Tl 6p": 0.004, "U 6d": 0.028, "U 5f": 0.25, "Zr 4d": 0.054, "Se 4p": 0.015}}, "structure": {"cell": {"a": 7.094, "b": 12.202, "c": 8.093, "beta": 107.43}, "sites": [["Tl", "4g", 0, 0.1712, 0], ["U", "4h", 0, 0.3331, 0.5], ["Zr", "2c", 0, 0, 0.5], ["Se", "4i", 0.242, 0, 0.2921], ["Se", "8j", 0.2293, 0.1565, 0.7068]], "relaxed_in": "r²SCAN+rVV10", "starting_structure": "a calculated one from the Alexandria database"}, "ground_state": {"method": "r²SCAN+rVV10", "program": "our DFT code", "energy_above_hull_meV_per_atom": 36, "magnetic_order": "ferromagnetic", "kind_of_order_is_decided_in_this_method": false}, "notes_on_the_results": {"notes": ["Part of Tl 6p lies far down, among the s bands, which pull its lower mark down to −13.6 eV, and can pull its centre too, which comes out at −5.50 eV, so neither is given as a value.", "Part of U 6d lies far down, among the s bands, which pull its lower mark down to −13.6 eV, and can pull its centre too, which comes out at −4.89 eV, so neither is given as a value.", "Part of Zr 4d lies far down, among the s bands, which pull its lower mark down to −8.9 eV, and can pull its centre too, which comes out at −3.70 eV, so neither is given as a value.", "Energies are from the Fermi level, and states are counted down to −12 eV, or −17 for Tl 6s, Tl 6p, U 6d, Zr 4d and Se 4p. A shell may have gaps between its marks, so its centre is a mean and needn't be a level. Weight in a distant band can pull a mark far out, and the centre too.", "Within 1.5 eV of the Fermi level the density of states, per eV and atom and averaged over about 0.1 eV, is highest (2.00) at +1.35 eV. Unaveraged, it is under 0.002, as in a gap or a very light band, from about −1.46 to −0.76 eV.", "The remaining notes are on the crystal's structure and ground state.", "The magnetic order is undecided, since an order that lay near or below parallel spins in rougher runs has no final run on this structure.", "The gap depends on the magnetic order: on the k-points of the final runs in r²SCAN+rVV10, an order with opposed spins at +17.0 meV per U has a gap of about 0.3 eV, where the given order has none.", "The ground state's bands, in r²SCAN+rVV10, touch or overlap only slightly, and that functional can close a real gap.", "Spin–orbit coupling takes the ground state's density of states at the Fermi level from 0.07 to 0.09 per eV per atom."]}, "run_times": {"this_property": ["Our DFT code, r²SCAN+rVV10 single point with density of states (22 atoms, 75 k-points, 540-point k-mesh for the density of states, spin-polarised): 47 min on 32 vCPUs (Intel Xeon)."]}}